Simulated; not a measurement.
{"formula": "YCo4In", "space_group": "F-43m", "property": "band gap", "method": {"name": "HSE06, without phonons or spin–orbit coupling", "program": "dft", "known_error": "In our tests HSE06 closed several narrow gaps, of up to 0.3 eV, and an optical one of 0.75 eV. A zero can also be false where the real crystal has a lower symmetry."}, "notes": ["The remaining notes are on the crystal's structure and ground state.", "r²SCAN puts the magnetic metals Cr, Fe and Co too low in energy beside many of their compounds, so one that has been made can seem unstable, most of all where that element is among its competing phases.", "r²SCAN can give a metal moments that are too large, or that the real one lacks, and can choose the wrong order."], "values": {"band_gap_eV": 0.0}, "structure": {"cell": {"a": 7.088}, "sites": [["Y", "4a", 0, 0, 0], ["Co", "16e", 0.6259, 0.6259, 0.6259], ["In", "4c", 0.25, 0.25, 0.25]], "relaxed_in": "r²SCAN", "starting_structure": "a calculated one from the Alexandria database"}, "ground_state": {"method": "r²SCAN", "program": "dft", "energy_above_hull_meV_per_atom": 115, "band_gap_eV": 0.0, "magnetic_order": "ferromagnetic"}, "notes_on_the_results": {"notes": ["Neither spin has a gap at the Fermi level in HSE06."]}, "run_times": {"this_property": ["HSE06 single point with band energies (6 atoms, 6×6×6 k-mesh, bands at 8 k-points, spin-polarised): 80 s on 16 vCPUs (Intel Xeon).", "HSE06 single point (6 atoms, 6×6×6 k-mesh, spin-polarised): 1.8 min on 16 vCPUs (Intel Xeon).", "Together these used 50 vCPU-minutes."]}}